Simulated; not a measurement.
{"formula": "InP", "space_group": "F-43m", "property": "point defect", "of": {"defect": "Ge on P's site"}, "method": {"name": "DD-RSH-CAM supercell at one k-point, with the atoms relaxed from where r²SCAN+rVV10 left them after a search in PBEsol, and corrected for its size, with r²SCAN+rVV10's changes of energy in a larger supercell of 128 atoms", "program": "VASP 6.6.1, with our DFT code for the band gap and the permittivities, and pydefect 0.10.1 for the correction", "known_error": "Four deep acceptors' levels were 0.4 to 1.2 eV deeper than measured; those tests had no larger supercell and no relaxation in the hybrid. This method failed a later check on impurities of many sorts, though it would have passed without the cases in Ge. It missed 6 of 24 measured levels, and we allowed at most a fifth. With each missed one put at a band edge, it was off by 19% of the gap on average, and a guess of mid-gap by 28%. That leaves out 82 more, which it hadn't settled or hadn't been run for. Of the 17 in hosts other than Ge it missed 3, and was off by 14%, against that guess's 25%."}, "notes": ["Charges from +1 to −1 were calculated, in a supercell of 54 atoms whose images lie 12.5 Å apart. There, at one mean-value k-point, away from Γ, VASP relaxed nine defect structures with PBEsol, and then, with r²SCAN+rVV10, the best at each charge that the defect held. A relaxation stops, often at its first step in the second functional, once it is predicted to gain under 4 meV more in the first or 8 meV in the second, and that gain is counted. One that runs out of steps may have up to 50 meV left. The size correction (after Kumagai and Oba) uses a static permittivity of 12.5.", "Each charge's spin was chosen at a k-point that splits degenerate levels, and in PBEsol unless another came close there, so a higher one may be the true one. Only the nearest neighbours are listed, so longer bonds may be left out."], "caution": "Some of these results are doubtful; see the notes after them.", "values": {"host_band_gap_eV": 1.46, "stable_charges": [0, -1], "further_charges_may_be_stable": true, "transition_levels": [{"charges": "0/-1", "above_valence_band_eV": null, "below_conduction_band_eV": null}]}, "structure": {"cell": {"a": 5.886}, "sites": [["In", "4a", 0, 0, 0], ["P", "4c", 0.25, 0.25, 0.25]], "relaxed_in": "r²SCAN+rVV10", "starting_structure": "a measured one from the Crystallography Open Database"}, "ground_state": {"method": "r²SCAN+rVV10", "program": "our DFT code", "energy_above_hull_meV_per_atom": 0, "magnetic_order": "none"}, "notes_on_the_results": {"notes": ["VASP then relaxed the perfect cell and three of the defect's structures in DD-RSH-CAM, on the same lattice but without dispersion forces. The perfect cell's atoms hardly moved. The valence-band top is the perfect cell's highest level, moved by r²SCAN's step from its k-point to the true top, and the gap of 1.5 eV is DD-RSH-CAM's by our DFT code. DD-RSH-CAM's share of exact exchange falls from 100% at short range to 10% at long range, which is the inverse of the crystal's electronic permittivity, and is half way between at 0.4 Å.", "A carrier that is widely spread in r²SCAN isn't shown to be localised in the hybrid. In so small a cell its exchange with itself and the size correction then make its level too deep, so that isn't settled. In our tests such acceptors came out 0.15 to 0.35 eV deeper than measured.", "A charge of +1 isn't counted, since its last carriers may belong to the host, and stay near the defect only in so small a cell. But it may be a real state of the defect.", "With r²SCAN+rVV10, VASP also relaxed the states that are stable or nearly so in a larger supercell, of 128 atoms whose images lie 16.6 Å apart, and corrected them likewise. That changed their energies by +0.07 eV at 0 and −0.03 eV at −1. DD-RSH-CAM wasn't run in that cell, and its energies at those charges are given the same changes. A still larger cell might move a level by up to as much again, either way.", "As the Fermi level rises through the gap, the defect's charge seems to go from +1 to 0, then −1. (+1/0) isn't settled, and came out 0.17 eV above the valence-band top and 1.28 eV below the conduction-band bottom. (0/−1) isn't settled, and came out 0.51 eV above the valence-band top and 0.95 eV below the conduction-band bottom.", "Counting from the valence-band top, the study from r²SCAN+rVV10's energies, in HSE06's gap of 1.4 eV, has (0/−1) at 0.24 eV. That puts (0/−1) 1.17 eV below HSE06's conduction-band bottom.", "At a charge of −1, it has 4 In at 2.53 Å, where P had 4 In at 2.55 Å. At a charge of 0, with one unpaired electron and 30% of the atoms' spin on one Ge, it has 4 In at 2.56 to 2.63 Å, where P had 4 In at 2.55 Å. At a charge of +1, with two unpaired electrons and 35% of the atoms' spin on one Ge, it has 4 In at 2.60 to 2.71 Å, where P had 4 In at 2.55 Å.", "The defect's own relaxation in DD-RSH-CAM gained 0.04 eV at +1, 0.02 eV at 0 and 0.00 eV at −1.", "The following capture's numbers are only for information, and aren't settled, since its level isn't. At a charge of 0 the defect can capture an electron from the conduction-band bottom, which frees 0.95 eV. The atoms then move, by 2.2 amu^½ Å in mass-weighted distance, and give 0.22 eV to phonons, so the emission peaks at 0.73 eV. Of that relaxation, 0.05 eV is the correction for the cell's size, mostly for the ions' polarisation beyond it. The motion and its forces are only those within the cell. By the forces that set off that motion, the phonons' mean energy is 25 meV, and so the Huang–Rhys factor is 8.7. That makes the band 0.18 eV wide at half its height in the cold, and 0.26 eV at 300 K. The two states' parabolas cross 0.60 eV up, which is the classical barrier to capture without light. Any error in DD-RSH-CAM's gap passes into these energies.", "The functionals r²SCAN+rVV10, HSE06 and DD-RSH-CAM agree that this defect can turn negative (an acceptor level), and that it is stable at a charge of 0 and −1. A level counts here however deep it is, and needn't dope the crystal. Further charges may be stable in each. No level has a value in two of them. These results aren't independent: each hybrid starts from r²SCAN+rVV10's structures and spins and tries no other charge, and r²SCAN+rVV10 takes HSE06's band edges.", "The remaining notes are on the crystal's structure and ground state.", "At its size, the gap in r²SCAN+rVV10 is typically 20 to 40% too narrow, by our tests, and can be under half the real one."]}, "run_times": {"this_property": ["Our DFT code, r²SCAN DFPT permittivity and Born charges with their ground state (2 atoms, 432 k-points, 2,000-point k-mesh for the density and further k-points of its own for the field's response): 9 s on 4 vCPUs (Intel Xeon).", "Our DFT code, RPA@r²SCAN dielectric matrix at one q-point with its ground state (2 atoms, 2×2×2 k-mesh, 458 empty bands, 150 eV screening cutoff): 2 s on 4 vCPUs (AMD EPYC).", "Our DFT code, DD-RSH-CAM single point (2 atoms, 7×7×7 k-mesh): 8 s on 16 vCPUs (AMD EPYC).", "Our DFT code, DD-RSH-CAM's screened stand-in single point with band energies (2 atoms, 7×7×7 k-mesh, bands at 2 k-points): 17 s on 16 vCPUs (AMD EPYC).", "Our DFT code, r²SCAN single point, 2 runs (2 atoms): 2 s (6×6×6 k-mesh) and 3 s (9×9×9 k-mesh) on 4 vCPUs (Intel Xeon).", "Our DFT code, r²SCAN single point with band energies, 3 runs (2 atoms): from 4 s (7×7×7 k-mesh, bands at 4 k-points) to 7 s (6×6×6 k-mesh, bands at 45 k-points) on 4 vCPUs, summing to 17 s.", "Our DFT code, HSE06 single point with band energies (2 atoms, 7×7×7 k-mesh, bands at 2 k-points): 11 s on 16 vCPUs (AMD EPYC).", "Our DFT code, r²SCAN DFPT Γ-point phonons, permittivity and Born charges with their ground state (2 atoms, 432 k-points, 2,000-point k-mesh for the density and further k-points of its own for the field's response): 14 s on 4 vCPUs (AMD EPYC).", "pydefect, finite-size charge corrections, 20 runs: 1 to 4 s each on 4 vCPUs (AMD EPYC), summing to 54 s.", "Its runs, timed or not, include those on the perfect crystal, and the semilocal search for the defect's structures."]}}